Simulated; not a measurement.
{"reaction": "Mg(SMe)2 → Mg(SMe) + SMe", "what": "Loss of SMe from bis(methanethiolato)magnesium as a radical, in the gas", "ligands": {"SMe": "methanethiolato"}, "about": "Each species is calculated as one uncharged molecule in vacuum, in its lowest form found, whatever its form in a real solid, liquid or vapour. Molecules are chosen to fill series, and some have never been made.", "series": ["Loss of SMe from M(SMe)2 as a radical, in the gas", "Loss of X from MgX2 as a radical, in the gas", "Loss of SMe from Mg(SMe)Z as a radical, in the gas"], "method": {"program": "The DFT code, in Gaussian basis sets, with all electrons and scalar relativity (X2C).", "structures": "Shapes, conformers and spins were searched with the learned potential OrbMol-v2. The lowest few of each spin were then relaxed in PBE0-D3(BJ), which also gave the harmonic vibrations. That used x2c-TZVPPall on C and H, and the energies' basis on other atoms.", "energies": "Single points on those structures, each with a search for lower electronic states, in x2c-TZVPPall (quadruple zeta from K on) with added diffuse functions, and with no counterpoise correction. Open shells are unrestricted, and so is a singlet where that lowers it. Each species has the spin that is lowest in ωB97M-V, which is the main method. ωB97M(2) is a double hybrid.", "CCSD(T)": "On restricted Hartree–Fock orbitals, in x2c-TZVPPall, plus MP2's change on going to x2c-QZVPPall with added diffuse functions. Hf to Hg instead have cc-pwCVTZ-PP and cc-pwCVQZ-PP, with core potentials. The valence is correlated, with any shells just under it, and the rest is frozen. It isn't extrapolated to a complete basis.", "thermal_terms": "An ideal gas at 1 bar, of rigid rotors with PBE0-D3(BJ)'s unscaled harmonic vibrations. The entropy of modes under about 100 cm⁻¹ is damped by Grimme's formula. Only one conformer counts, so entropies and free energies of floppy molecules are rough. All the methods share these terms, and the spin–orbit shift.", "charges_and_bond_orders": "Intrinsic charges and spin populations come from the DFT code's own form of intrinsic atomic orbitals, and bond orders are Wiberg–Mayer indices in similar orbitals.", "spin_orbit_coupling": "Only degenerate radicals' first-order lowering is counted, from their PBE0 orbitals, or for a free atom from the DFT code's built-in PBE atom."}, "check_against_measurements": "This reaction counts as unchecked, as the check had too few cases like it. On 36 measured main-group bond enthalpies (nearly all to H, halogens or alkyls, and none of them to Ga or In), ωB97M-V is off by a mean of 10 kJ/mol (3.1%), and passes the marks that were set beforehand.", "check_of_the_search": "Of 139 random reactions that were searched again, with 2.5 times the effort and other random starts, 0 of 263 species and 2 of 32 saddles came out over 4 kJ/mol lower. The largest fall in a barrier was 41 kJ/mol (13%). The reaction enthalpies moved by a mean of 0.1 kJ/mol (0.04%). That leaves out 1 whose repeat hadn't ended.", "products_less_reactants": {"enthalpy_at_298_K_kJ_per_mol": {"ωB97M-V": 312.5, "PBE0-D3(BJ)": 293.9, "r²SCAN-D4": 293.1, "ωB97M(2)": 300.8, "CCSD(T)": 308.7}, "agreement": "The 5 values agree on its sign. They span 19 kJ/mol, or 6% of ωB97M-V's.", "its_parts_kJ_per_mol": {"ωB97M-V electronic energy": 324.3, "spin–orbit shift": -2.2, "PBE0-D3(BJ) zero-point energy": -9.6, "heating to 298 K": 0.0}, "PBE0-D3(BJ)_entropy_at_298_K_J_per_mol_K": 150, "ωB97M-V_Gibbs_energy_at_1_bar_kJ_per_mol": {"298 K": 268, "500 K": 234, "700 K": 200}, "D3(BJ)_dispersion's_part_of_PBE0's_value_kJ_per_mol": 4.4}, "the_broken_bond_in_PBE0-D3(BJ)": {"ligand": "SMe", "distances_Å": {"Mg–S": 2.284}, "bond_order": 0.48, "relaxed_force_constant_N_per_m": 164, "ligand's_intrinsic_charge_e": -0.72, "ligand's_Bader_charge_e": -0.79, "electronic_energy_to_part_the_unrelaxed_fragments_kJ_per_mol": 307, "their_relaxation_afterwards_kJ_per_mol": {"the rest": -1, "the ligand": -2}}, "ceilings_on_the_rate": {"method": "A rough ceiling, as no path was searched: the equilibrium constant, times the rate at which the two products would rejoin if every collision of hard spheres 5 Å across did so, and at most kT/h. A barrier to rejoining, a change of spin or the need to line up makes the real rate lower, perhaps by powers of ten. It's the forward rate alone, in the high-pressure limit, so a small molecule at a reactor's pressure can be far slower, and a surface far faster. The rates aren't checked against measurements, and an error of 10 kJ/mol changes one 8-fold at 300 °C. The methods share their entropies, whose error can be tenfold too, and isn't in the spread.", "200 °C": {"log10_of_the_rate_per_s": {"ωB97M-V": -16.5, "PBE0-D3(BJ)": -14.4, "r²SCAN-D4": -14.4, "ωB97M(2)": -15.2, "CCSD(T)": -16.1}, "spread_across_methods_in_powers_of_ten": 2.1, "in_ωB97M-V": {"set_by": "the products' parting", "ΔH_kJ_per_mol": 311, "log10_of_the_prefactor_of_exp(−ΔH/RT)_per_s": 17.9}}, "300 °C": {"log10_of_the_rate_per_s": {"ωB97M-V": -10.4, "PBE0-D3(BJ)": -8.7, "r²SCAN-D4": -8.6, "ωB97M(2)": -9.3, "CCSD(T)": -10.1}, "spread_across_methods_in_powers_of_ten": 1.8, "in_ωB97M-V": {"set_by": "the products' parting", "ΔH_kJ_per_mol": 310, "log10_of_the_prefactor_of_exp(−ΔH/RT)_per_s": 17.9}}, "400 °C": {"log10_of_the_rate_per_s": {"ωB97M-V": -6.1, "PBE0-D3(BJ)": -4.7, "r²SCAN-D4": -4.6, "ωB97M(2)": -5.2, "CCSD(T)": -5.8}, "spread_across_methods_in_powers_of_ten": 1.5, "in_ωB97M-V": {"set_by": "the products' parting", "ΔH_kJ_per_mol": 309, "log10_of_the_prefactor_of_exp(−ΔH/RT)_per_s": 17.8}}}, "species": [{"species": "Mg(SMe)2", "name": "bis(methanethiolato)magnesium", "formula": "C2H6MgS2", "spin": "singlet", "starts_relaxed": {"by the learned potential": 32, "by DFT, until clearly higher": 3}, "in_PBE0-D3(BJ)": {"bonds_to_the_centre": [{"ligand": "SMe", "count": 2, "distances_Å": {"Mg–S": 2.284}, "bond_order": 0.48, "relaxed_force_constant_N_per_m": 164, "ligand's_intrinsic_charge_e": -0.72}], "angles_degrees": {"S–Mg–S": [179]}, "centre's_charge_e": {"intrinsic": 1.45, "Bader": 1.59}, "dipole_moment_D": 1.61, "highest_filled_level_eV": -6.59, "orbital_gap_eV": 5.28, "zero_point_energy_kJ_per_mol": 203.8, "entropy_at_298_K_J_per_mol_K": 398, "strongest_harmonic_infrared_bands_[cm⁻¹,km/mol]": [[159, 24], [552, 129], [1347, 27], [1477, 23], [3062, 66]], "atoms_Å": "Mg 0.000 0.000 0.000; C 3.183 -0.491 0.227; S 1.672 -1.265 0.907; H 3.214 -0.549 -0.860; H 3.285 0.546 0.542; H 4.029 -1.052 0.622; C -1.919 2.571 0.377; S -1.657 1.289 -0.900; H -2.251 2.141 1.321; H -1.025 3.169 0.541; H -2.705 3.228 0.007"}}, {"species": "Mg(SMe)", "name": "(methanethiolato)magnesium", "formula": "CH3MgS", "spin": "doublet", "⟨S²⟩_in_ωB97M-V": 0.752, "starts_relaxed": {"by the learned potential": 24, "by DFT, until clearly higher": 3}, "in_PBE0-D3(BJ)": {"bonds_to_the_centre": [{"ligand": "SMe", "count": 1, "distances_Å": {"Mg–S": 2.326}, "bond_order": 0.48, "relaxed_force_constant_N_per_m": 134, "ligand's_intrinsic_charge_e": -0.78}], "centre's_charge_e": {"intrinsic": 0.78, "Bader": 0.78}, "centre's_intrinsic_spin_population": 0.78, "dipole_moment_D": 2.46, "highest_filled_level_eV": -5.26, "orbital_gap_eV": 2.68, "zero_point_energy_kJ_per_mol": 100.8, "entropy_at_298_K_J_per_mol_K": 304, "strongest_harmonic_infrared_bands_[cm⁻¹,km/mol]": [[404, 45], [960, 13], [1476, 15], [3057, 36], [3141, 10]], "atoms_Å": "Mg 0.000 0.000 0.000; C -1.350 0.622 -2.897; S -0.356 1.561 -1.687; H -0.807 -0.237 -3.289; H -2.298 0.293 -2.475; H -1.562 1.295 -3.726"}}, {"species": "SMe", "name": "methanethiyl radical", "formula": "CH3S", "smiles": "C[S]", "spin": "doublet", "⟨S²⟩_in_ωB97M-V": 0.753}], "run_times": ["search over shapes, conformers and spins, with the learned potential OrbMol-v2, 3 runs (5 to 11 atoms): 11 to 34 s each on 4 vCPUs (AMD EPYC, Intel Xeon).", "PBE0-D3(BJ) relaxations and vibrations, in the DFT code, 3 runs (5 to 11 atoms): 32 to 167 s each on 4 vCPUs (AMD EPYC).", "single points in four functionals, with PBE0's charges and bond orders, in the DFT code, 3 runs (5 to 11 atoms): 24 to 69 s each on 4 vCPUs (AMD EPYC).", "CCSD(T) in a triple-zeta basis, and MP2 in a quadruple-zeta one, in the DFT code (11 atoms): 41 s on 16 vCPUs (AMD EPYC).", "CCSD(T) in a triple-zeta basis, and MP2 in a quadruple-zeta one, in the DFT code (6 atoms): 36 s on 8 vCPUs (AMD EPYC).", "CCSD(T) in a triple-zeta basis, and MP2 in a quadruple-zeta one, in the DFT code (5 atoms): 15 s on 4 vCPUs (AMD EPYC).", "PBE0-D3(BJ) single points of the two unrelaxed fragments, in the DFT code (6 atoms): 9 s on 4 vCPUs (AMD EPYC)."]}